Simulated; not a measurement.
{"formula": "Rb2CoS2", "space_group": "Ibam", "property": "orbital make-up of the electronic states", "method": {"name": "r²SCAN+rVV10, with Löwdin's projections of the states", "program": "our DFT code", "known_error": "In our tests on 61 crystals, our DFT code and VASP agreed within 0.05 eV on a centre and 1 point on a share nine times in ten, but another choice of orbitals often changes a share by 10 to 60% of itself, and typically moves a centre by 0.1 eV, or by 0.3 for an early metal's d and 0.7 for a metal's p."}, "notes": ["Our DFT code projects the states on free atoms' orbitals, made orthogonal by Löwdin's method, and our own script averages over energy, so counts and shares are approximate.", "A shell's centre is the mean energy of the middle 80% of its filled states, over all its element's atoms, and its marks are the means around their 10% and 90% points. Its count includes its share of the bonds, so a formally empty shell has one too.", "Energies are from the valence-band top, and states are counted down to −12 eV, or −17 for Rb 4p and S 3p. A shell may have gaps between its marks, so its centre is a mean and needn't be a level. Weight in a distant band can pull a mark far out, and the centre too.", "The shares of the highest filled and the lowest empty state are means over any states that are degenerate with them. Those within 0.3 eV can differ, since a flatter band nearby can outweigh that state.", "The rest of the states lies in shells that aren't named, such as most elements' outer s, or in no orbital, as between the atoms. Most metals' empty p shells aren't projected on, so their neighbours' counts and shares take in part of that weight.", "These states are calculated without spin–orbit coupling, which would split Rb 4p.", "The remaining notes are on the crystal's structure and ground state.", "Without a U, the gap in r²SCAN+rVV10 of a compound with moments on an open d shell can be several times too narrow.", "r²SCAN+rVV10 can choose the wrong magnetic order, or give one to a crystal that really has none."], "structure": {"cell": {"a": 6.887, "b": 13.056, "c": 6.135}, "sites": [["Rb", "8j", 0.1609, 0.352, 0], ["Co", "4a", 0, 0, 0.25], ["S", "8j", 0.175, 0.0966, 0]], "relaxed_in": "r²SCAN+rVV10", "starting_structure": "a calculated one from the Materials Project"}, "values": {"filled_shells": {"Rb 4p": {"electrons_per_atom": 6.0, "centre_eV": -11.44, "lower_mark_eV": -12.0, "upper_mark_eV": -11.2}, "Co 3d": {"electrons_per_atom": 7.5, "centre_eV": -2.24, "lower_mark_eV": -4.0, "upper_mark_eV": -0.2}, "S 3p": {"electrons_per_atom": 5.2, "centre_eV": -2.46, "lower_mark_eV": -4.2, "upper_mark_eV": -0.7}}, "shares_within_0.3_eV_of_the_valence_band_top_percent": {"Co 3d": 69, "S 3p": 27, "the rest": 3}, "shares_within_0.3_eV_of_the_conduction_band_bottom_percent": {"Co 3d": 72, "S 3p": 16, "the rest": 12}, "shares_of_the_highest_filled_state_percent": {"Co 3d": 67, "S 3p": 29, "the rest": 4}, "shares_of_the_lowest_empty_state_percent": {"Co 3d": 81, "S 3p": 11, "the rest": 8}}, "ground_state": {"method": "r²SCAN+rVV10", "program": "our DFT code", "energy_above_hull_meV_per_atom": 0, "magnetic_order": "antiferromagnetic"}, "notes_on_the_results": {"notes": ["The highest energy at which Rb 4p holds most of the states is −11.03 eV, and the next band begins 6.45 eV above that."]}, "run_times": {"this_property": ["Our DFT code, r²SCAN+rVV10 single point with density of states (10 atoms, 5×5×5 k-mesh, 10×10×10 k-mesh for the density of states, spin-polarised): 87 s on 16 vCPUs (AMD EPYC)."]}}